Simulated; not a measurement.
{"defect": "In in place of Al", "place": "0.2 Å into the amorphous InGaZn₄O₇ from interface 1, amorphous InGaZn₄O₇ under amorphous Al₂O₃", "stack": "amorphous Al₂O₃ on amorphous InGaZn₄O₇", "series": ["In on the Al site of amorphous Al₂O₃ in a stack of amorphous Al₂O₃ on amorphous InGaZn₄O₇, by its depth at interface 1, amorphous InGaZn₄O₇ under amorphous Al₂O₃"], "model": "The clean cell has 273 atoms and is 11.0 × 11.0 Å in the plane. It repeats 14 Å of amorphous InGaZn₄O₇ and 11 Å of amorphous Al₂O₃, with no vacuum. The periodic stack has 14 Å of amorphous InGaZn₄O₇ and 11 Å of amorphous Al₂O₃, with two abrupt interfaces and no hydrogen. Both glasses were melted and quenched together, with walls to keep their cations from mixing, on the learned potential NEP89, and then annealed on the learned potential PET-MAD, while a restraint kept the layers from polarising along the normal. This one was chosen from 10 that r²SCAN relaxed, by their energies, gaps, built-in fields and odd coordinations. r²SCAN aged it by keeping whichever of 490 local disturbances lowered it, and relaxed its atoms and its period at a fixed area. The disorder of so small a cell leaves a built-in field of about 0.6 V/nm in the amorphous Al₂O₃, in r²SCAN. It is one model of many possible local structures.", "method": "Plane-wave PAW DFT in our DFT code, with waves that fade out about a cutoff of 510 eV and end at 561, the one k-point (¼, ¼, ¼) and 0.01 eV of Gaussian smearing. The meta-GGA r²SCAN and the screened hybrid HSE06 each relaxed all the atoms, at a fixed lattice. The learned potential PET-MAD, which knows no charge, relaxed 46 starts near this site and proposed 11 forms. Rough neutral single points, and then the relaxed states' orbitals, suggested which charges could be stable with the Fermi level between about -0.1 and 4.1 eV on HSE06's scale below. No charge past ±4 was tried, nor past ±2 in a cell that differs from the clean one only by an O atom or an added H. r²SCAN relaxed the likeliest forms, and some that were built by rule, with the charge +2, +1, 0 or −1. In each charge that it held, it also relaxed any new form among the lowest two that another learned potential found from those forms and 32 or more distortions. That search had two rounds, whose starts and forms are counted together, repeats included. The second had more and other distortions, and handed up to twice as many forms to r²SCAN. HSE06 relaxed the lowest of them and further starts, with the charge 0 or −1. Each charge's lowest state was then solved again, in every functional, with a free spin and a search for lower electronic states. A charge counts only if it stays at the defect. Its periodic images are removed by this study's own solution of Komsa and Pasquarello's model, with a Gaussian charge and a fitted dipole between layers of calculated permittivity, lined up at the far atoms. As a check, HSE06 relaxed each state again in a cell of twice the area, without that search. A layer's band edges are calculated apart, in the same functional on a k-mesh, and lined up by the potential at its inner atoms. They are the bulk material's, and lack a thin layer's confinement, though a monolayer's are those of the lone sheet. A crystal's have r²SCAN's shift from spin–orbit coupling, which nothing else has, and a glass's lie in the tails of its bands. No energy has vibrations or temperature.", "known_errors": "Against 10 measured levels of dangling bonds at Si and SiC under SiO₂, HSE06 was 0.58 eV off on average (28% of the gap). That failed our check, as it did no better between like cases than predicting no change. On Si its +1/0 levels were on average 0.31 eV too low (28%), and its 0/−1 levels 0.13 eV too high (12%). On SiC those of a C adatom over a second-layer C, which may not be the measured centre, were 2.01 eV too high (62%). Against 46 measured levels of main-group defects in bulk crystals, placed in the middle of such stacks' channels, HSE06 gave a value for 43, and was 0.13 eV off on average (7% of the gap). That missed our marks, but beat predicting no change between like cases. Against 24 measured levels of transition metals placed likewise, HSE06 was 0.18 eV off on average (13% of the gap). That passed our check. Against 9 measured levels in insulators, which are less surely assigned, HSE06 gave a value for 7, and was 0.54 eV off on average (8% of the insulator's calculated gap), mostly too low. That missed our marks, but beat predicting no change between like cases. Against 36 measured valence offsets at insulators, HSE06 was 0.73 eV off on average (36% of their size), mostly too low. That missed our marks, but beat predicting no change between like cases. HSE06's isotropic hyperfine couplings were a median of 22% from 9 measured ones. That missed our marks, but beat predicting no change between like cases. A 4×4 k-mesh moved r²SCAN's formation energies of seven defects by up to 0.03 eV (about 1%) in a stack on Si that is 12 Å wide, and a Si vacancy's by 0.18 eV (about 5%) in one of 11 Å. The search for forms had one round unless the method says two, and it can miss a lower one, above all in a glass. After one round, a harder search put some charge over 0.1 eV lower in r²SCAN in 18 of 70 random defects, by 0.55 eV on average (19% of those formation energies) and up to 1.3. After two, a third round did so in 8 of 50 others, by 0.47 eV on average (23% of those formation energies) and up to 1.0. A state with fewer than two unpaired electrons had our DFT code's light search for lower electronic states, and its standard one lowered none of 180 such states. In 139 defects, VASP's r²SCAN levels on the same structures differed by 0.02 eV on average (0.8% of the first layer's HSE06 gap).", "notes": ["None of the other charges that were tried gave HSE06 a deep level in that range. This cell can't show a shallow level.", "In HSE06 the valence band of amorphous Al₂O₃ reaches into the gap of amorphous InGaZn₄O₇, to 0.15 eV, so a level or a Fermi level under that lies in that band."], "conventions": "Edges, levels and orbitals count from each functional's own valence edge of amorphous InGaZn₄O₇, where that layer comes nearest to the defect. A formation energy has the Fermi level there, and exchanges atoms with tetragonal In and fcc Al. A solid element has its r²SCAN structure, a dense k-mesh, and no spin unless it's Cr, Mn, Fe, Co or Ni. A hybrid's energy for a metal is a doubtful zero, as the program often warned there of an unstable state, and its search lowered Co and Ni by 0.1 to 0.3 eV an atom. Atoms keep their numbers in the clean stack. The near atoms' places count from the defect's centre, with z across the layers. Each is at its periodic image nearest that, so a bond may cross the cell's edge. An IAO charge is an atom's charge in our DFT code's intrinsic atomic orbitals.", "the_site_in_the_clean_stack_in_HSE06": {"atoms": [{"atom": "Al146", "bonds_angstrom": ["O 1.779", "O 1.802", "O 1.892", "O 1.967", "O 2.028"], "iao_charge": 1.25}]}, "band_edges_eV": {"HSE06": {"amorphous InGaZn₄O₇": {"valence": 0.0, "conduction": 2.47}, "amorphous Al₂O₃": {"valence": 0.15, "conduction": 5.59}}, "HISS": {"amorphous InGaZn₄O₇": {"valence": 0.0, "conduction": 3.4}, "amorphous Al₂O₃": {"valence": 0.07, "conduction": 6.58}}, "TASK": {"amorphous InGaZn₄O₇": {"valence": 0.0, "conduction": 2.25}, "amorphous Al₂O₃": {"valence": 0.02, "conduction": 6.14}}, "r²SCAN": {"amorphous InGaZn₄O₇": {"valence": 0.0, "conduction": 1.32}, "amorphous Al₂O₃": {"valence": 0.1, "conduction": 4.48}}}, "lowest held charges as the Fermi level rises through the gap of amorphous InGaZn₄O₇": {"HSE06": ["0"], "HISS": ["0"], "TASK": ["0"], "r²SCAN": ["0"]}, "charge_states": [{"charge": "0", "formation_energy_eV": {"HSE06": 3.8, "HISS": 3.8, "r²SCAN": 3.64}, "in_HSE06": {"net_spin_moment_mu_B": 0, "atoms": [{"atom": "In274", "bonds_angstrom": {"O245": 1.998, "O255": 2.012, "O269": 2.14, "O78": 2.214, "O101": 2.243}, "iao_charge": 1.21}], "new_bonds_angstrom": {"O78–In274": 2.21, "O101–In274": 2.24, "O245–In274": 2.0, "O255–In274": 2.01, "O269–In274": 2.14}, "largest_move_of_a_host_atom_angstrom": {"within 5 Å": 0.31, "beyond": 0.1}, "included_correction_for_periodic_images_eV": 0.0, "near_atoms_angstrom": {"In274": [0.0, 0.0, 0.0], "O245": [1.05, 1.7, -0.13], "O255": [0.69, -1.85, 0.38], "O269": [-1.99, 0.67, 0.4], "O78": [-0.42, -0.34, -2.15], "O101": [-0.28, -0.11, 2.22], "Al192": [-1.89, 0.62, 2.2], "Al144": [0.87, -1.74, 2.28], "O228": [2.2, -0.44, 2.09], "Al163": [0.79, 2.97, 1.03], "Zn48": [-2.08, 2.53, -0.24], "Zn53": [1.4, -1.0, -2.82], "O104": [-2.49, -2.27, 0.49], "O96": [-0.93, 2.67, -1.93], "Ga8": [-1.08, 1.2, -3.02], "O123": [2.81, 0.06, -1.98], "Zn61": [2.75, 1.86, -1.0]}}, "change of HSE06's formation energy in a cell of twice the area, eV": -0.03, "higher_forms_without_the_electronic_search": {"HSE06": [{"eV_higher": 0.08, "net_spin_moment_mu_B": 0, "new_bonds_angstrom": {"O78–In274": 2.21, "O101–Al186": 2.09, "O101–In274": 2.26, "O245–In274": 2.03, "O255–In274": 2.01, "O269–In274": 2.11}, "broken_bonds_angstrom": {"Ga9–O104": 2.68, "O101–Al149": 2.62}}], "r²SCAN": [{"eV_higher": 0.1, "net_spin_moment_mu_B": 0, "new_bonds_angstrom": {"O78–In274": 2.2, "O101–Al186": 2.11, "O101–In274": 2.27, "O245–In274": 2.04, "O255–In274": 2.02, "O269–In274": 2.12}, "broken_bonds_angstrom": {"Ga9–O104": 2.61, "O101–Al149": 2.65}}]}}], "to_add_to_HSE06's_formation_energies_eV": {"with Al from amorphous Al₂O₃ that is in equilibrium with the element O": -7.49}, "charges_tried_and_not_held": {"HSE06": {"−1": "an electron lay in the stack's own empty states, wholly or in part"}, "r²SCAN": {"+2": "a hole lay in the stack's own filled states, wholly or in part", "+1": "a hole lay in the stack's own filled states, wholly or in part", "−1": "an electron lay in the stack's own empty states, wholly or in part"}}, "agreement_of_the_functionals": {"formation_energies_of_one_sign": "1 of 1"}, "run_times": ["r²SCAN relaxation in our DFT code, 11 runs (273 atoms): 41 to 704 s each on 16 vCPUs (AMD EPYC, Intel Xeon).", "search of the defect's forms with the learned potential PET-MAD, 2 runs (273 atoms): 313 to 465 s each on 16 vCPUs (AMD EPYC).", "r²SCAN single point with a search for lower states in our DFT code, 2 runs (273 atoms): 156 to 363 s each on 16 vCPUs (AMD EPYC, Intel Xeon).", "r²SCAN rough single points on the proposed forms in our DFT code, 4 runs (273 atoms): 53 to 444 s each on 16 vCPUs (AMD EPYC 9755, Intel Xeon).", "relaxations with a learned potential, and not DFT, 2 runs (273 atoms): 8 to 9 s each on one shared H100.", "HSE06 relaxation in our DFT code, 3 runs (273 atoms): 400 to 759 s each on 16 vCPUs (AMD EPYC, Intel Xeon).", "HSE06 single point with a search for lower states in our DFT code (273 atoms): 607 s on 32 vCPUs (AMD EPYC).", "HSE06 relaxation in our DFT code (273 atoms): 821 s on 32 vCPUs (AMD EPYC 9755).", "HSE06 single point with a search for lower states in our DFT code (273 atoms): 39 s on one H100.", "HISS single point with a search for lower states in our DFT code (273 atoms): 55 s on one H100.", "HISS single point with a search for lower states in our DFT code (273 atoms): 625 s on 32 vCPUs (AMD EPYC).", "TASK single point with a search for lower states in our DFT code (273 atoms): 13 s on one H100.", "TASK single point with a search for lower states in our DFT code (273 atoms): 135 s on 16 vCPUs (AMD EPYC).", "HSE06 relaxation in our DFT code (546 atoms): 30 s on one H200.", "HSE06 relaxation in our DFT code (546 atoms): 48 s on one H100."]}